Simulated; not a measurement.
{"material": "amorphous Zr₉₀Hf₁₀ oxide", "nominal_atomic_percent": {"Hf": 3.33, "O": 66.67, "Zr": 30.0}, "how_its_cells_were_made": "The learned potential PET-MAD-S 1.6 cooled 6 melts of about 100 atoms (starting temperature 3600 to 4200 K) at 78 to 280 K/ps, with its pressure corrected to DFT's, to 45% of their starting temperature, and then to 300 K in a few ps. VASP, in r²SCAN+rVV10 without spin, then relaxed each glass's atoms and volume at 0 K. Springs kept the hot anions from pairing. So fast a quench leaves more disorder than a real glass has, and the composition may really crystallise or unmix.", "cell": "Number 4 of 6. One cell's values scatter about the glass's.", "atoms_in_the_cell": {"Hf": 3, "O": 66, "Zr": 30}, "structure": {"method": "A learned potential's quench, last relaxed in r²SCAN+rVV10 by our DFT code.", "cubic_cell_side_angstrom": 10.53, "positions_angstrom": {"Hf": [[2.71, 0.35, 1.39], [3.8, 3.56, 1.25], [0.4, 8.13, 7.22]], "O": [[7.51, 9.58, 8.36], [1.93, 9.41, 0.29], [6.05, 10.08, 2.95], [6.28, 2.63, 9.23], [8.48, 6.21, 2.52], [6.74, 0.47, 10.41], [4.99, 2.89, 5.07], [8.18, 1.58, 7.4], [6.17, 4.67, 6.87], [6.38, 7.53, 7.33], [0.06, 1.6, 8.3], [4.76, 9.03, 5.66], [3.23, 4.03, 9.74], [0.83, 6.08, 7.1], [3.58, 7.77, 1.76], [8.8, 6.16, 5.03], [3.56, 5.31, 6.26], [9.99, 9.27, 8.63], [2.61, 7.96, 6.6], [3.51, 10.05, 3.13], [2.87, 6.81, 4.04], [7.97, 4.29, 0.98], [8.16, 3.51, 5.56], [8.18, 8.48, 0.39], [9.57, 9.72, 3.13], [6.13, 7.6, 2.41], [2.89, 1.14, 8.06], [4.13, 9.29, 8.53], [5.46, 2.32, 2.07], [5.54, 4.4, 0.4], [5.76, 7.74, 10.25], [1.7, 3.61, 7.49], [4.56, 3.0, 7.64], [7.8, 8.95, 4.99], [9.24, 4.2, 7.81], [9.61, 6.57, 9.96], [8.95, 2.24, 10.38], [9.39, 0.93, 5.15], [1.48, 7.71, 8.95], [0.1, 4.06, 5.09], [5.55, 0.6, 7.35], [0.4, 7.75, 1.9], [4.01, 6.32, 8.68], [6.52, 0.93, 5.12], [1.16, 10.03, 6.6], [1.18, 1.86, 5.36], [2.03, 4.32, 1.99], [3.5, 0.87, 5.38], [4.46, 9.94, 0.46], [2.3, 6.38, 0.19], [7.99, 1.37, 2.22], [9.85, 10.32, 0.3], [10.02, 3.13, 2.67], [1.22, 1.72, 0.59], [8.98, 7.23, 7.44], [0.62, 4.22, 9.8], [7.3, 5.54, 9.02], [1.02, 0.8, 2.89], [2.68, 3.97, 4.58], [5.37, 6.71, 4.88], [3.16, 2.1, 2.68], [0.22, 8.27, 5.09], [3.62, 1.73, 0.02], [4.47, 5.14, 2.51], [0.42, 5.93, 3.58], [6.75, 4.58, 3.56]], "Zr": [[9.96, 2.6, 6.53], [3.09, 2.7, 6.29], [1.34, 2.9, 3.45], [4.44, 7.1, 6.74], [4.77, 4.84, 4.49], [1.57, 5.64, 5.32], [1.98, 6.4, 2.18], [6.56, 5.64, 1.88], [7.9, 0.12, 3.88], [1.89, 5.54, 8.86], [6.96, 2.49, 0.69], [9.55, 7.6, 3.55], [9.17, 4.6, 9.84], [8.93, 0.51, 9.02], [6.63, 9.46, 6.55], [4.8, 1.12, 3.74], [4.51, 8.17, 3.53], [3.18, 10.0, 6.83], [8.9, 4.53, 3.8], [3.57, 8.04, 10.18], [9.93, 1.28, 1.54], [5.25, 4.49, 8.86], [6.45, 2.45, 6.66], [1.76, 2.38, 9.27], [7.76, 7.61, 9.1], [4.93, 0.71, 9.29], [0.1, 8.41, 10.5], [0.48, 10.42, 4.7], [8.05, 5.51, 6.78], [6.41, 9.19, 1.0]]}}, "density": {"method": "The volume that VASP's r²SCAN+rVV10 gave after the learned potential's quench.", "known_error": "It was 4% from the measured density (root mean square) in 45 oxide glasses and dense films.", "g_per_cm3": 6.16}, "thermal_conductivity": {"method": "Calculated by the harmonic theory of Allen and Feldman, in r²SCAN+rVV10 without spin, by our plane-wave PAW DFT code. That relaxed the cell's atoms again at its volume, to 0.003 eV/Å, and found its force constants by perturbation theory, at 500 eV and Γ. They were interpolated to 4×4×4 wavevectors, with the long-ranged forces of the Born charges. A mode's diffusivity sums its couplings to the others by the heat flux, and we gave that sum's delta function a Gaussian's standard deviation of 1.2 meV, which is four spacings of the lower half of the modes. The modes have Bose–Einstein statistics, and the structure is frozen at every temperature. Anharmonicity, the long free paths of sound waves, any electrons' heat and a film's interfaces are left out.", "known_error": "It usually reads low, and it failed its check on films. For about 55 bulk oxide glasses at room temperature, it gave a median 0.8 of the measured value, and 0.65 to 1.1 for eight in ten. About a quarter of those were measured as diffusivities, which we multiplied by our own heat capacities. For 19 oxide and nitride films the median was 0.8 too, but that range was 0.5 to 1.6, and it predicted the changes between one laboratory's films no better than assuming none. In–Zn and In–Ga–Zn oxides read 0.45 to 0.75, and no oxide of Hf or Zr could be checked. Other temperatures are nearly unchecked, and the cold values can be much lower still, as Si₃N₄'s was at 100 K.", "at_300_k_w_per_m_k": 1.09, "along_x_y_and_z_at_300_k_w_per_m_k": [1.06, 1.1, 1.11], "by_temperature_w_per_m_k": {"100 K": 0.497, "150 K": 0.729, "200 K": 0.896, "250 K": 1.01, "300 K": 1.09, "400 K": 1.19, "500 K": 1.25, "600 K": 1.28}}, "dielectric_response": {"method": "Perturbation theory in r²SCAN+rVV10 by our DFT code, on a shifted 2×2×2 mesh, with the ions' part from the harmonic modes at Γ. One soft mode can dominate that part in a cell.", "known_error": "These weren't themselves checked against measurements. In 356 oxide cells both constants were a median 2% above those of a method in VASP, whose static constant erred by about 25% against measured oxides. That one was 1.6 to 1.8 times too high for five of nine films with much La or Zr, and only 0.4 to 0.6 of the four highest measured constants, those of Nb₂O₅, SrTa₂O₆, LaLuO₃ and a bismuth borate.", "electronic_dielectric_constant": 4.95, "static_dielectric_constant": 23.3, "mean_born_charges_e": {"Hf": 5.1, "O": -2.6, "Zr": 5.21}}, "notes_on_the_results": {"remarks": ["2 of the 6 melts showed Bragg peaks at first, and ended amorphous only when cooled again, faster."]}, "run_times": ["r²SCAN+rVV10 relaxation, perturbation theory with a field and Allen–Feldman sums in our DFT code (99 atoms): 626 s on 16 vCPUs (AMD EPYC)."]}